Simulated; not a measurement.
{"formula": "Cs3SiF7", "space_group": "P4/mbm", "property": "electronic permittivity and Born charges", "method": {"name": "HSE06 perturbation theory, with the ions held, on the structure from r²SCAN", "program": "dft", "known_error": "In our tests of HSE06 on 19 crystals without moments, the electronic permittivity was typically 2% from the measured one, and at worst 35% too low."}, "notes": ["The indices and the reflectance, at normal incidence, hold well below the gap and above the vibrations, and the polarisability is by Clausius and Mossotti's relation. A single permittivity is a mean over directions, and the single index and the reflectance follow from the mean electronic permittivity. The principal indices are listed lowest first, and the birefringence is their spread.", "Tensors have x along a and y in the plane of a and b, and a Born tensor is that of the atom at its site's listed position, with a row for each direction of the field. An element's sites are numbered in the structure's order.", "The structure's stability wasn't tested in HSE06.", "The remaining notes are on the crystal's structure and ground state.", "The gap of a halide in r²SCAN is typically 25 to 35% too narrow, by our tests."], "structure": {"cell": {"a": 8.256, "c": 6.175}, "sites": [["Cs", "2a", 0, 0, 0], ["Cs", "4h", 0.1935, 0.6935, 0.5], ["Si", "2d", 0, 0.5, 0], ["F", "2b", 0, 0, 0.5], ["F", "4g", 0.1452, 0.6452, 0], ["F", "8k", 0.3973, 0.8973, 0.1953]], "relaxed_in": "r²SCAN", "starting_structure": "a measured one from the Crystallography Open Database"}, "values": {"electronic_permittivity": 2.13, "refractive_index": 1.46, "principal_refractive_indices": [1.457, 1.457, 1.462], "birefringence": 0.005, "reflectance_below_the_gap": 0.035, "electronic_polarisability_Å3_per_formula_unit": 13.7, "electronic_permittivity_tensor": [[2.12, 0, 0], [0, 2.12, 0], [0, 0, 2.14]], "born_charges_e": [{"site": "Cs1", "mean": 1.32, "tensor": [[1.3, 0, 0], [0, 1.3, 0], [0, 0, 1.37]]}, {"site": "Cs2", "mean": 1.34, "tensor": [[1.34, -0.04, 0], [-0.04, 1.34, 0], [0, 0, 1.35]]}, {"site": "Si", "mean": 3.53, "tensor": [[3.44, 0.05, 0], [0.05, 3.44, 0], [0, 0, 3.72]]}, {"site": "F1", "mean": -1.3, "tensor": [[-1.32, 0.01, 0], [-0.01, -1.32, 0], [0, 0, -1.24]]}, {"site": "F2", "mean": -1.03, "tensor": [[-1.08, -0.21, 0], [-0.21, -1.08, 0], [0, 0, -0.94]]}, {"site": "F3", "mean": -1.05, "tensor": [[-0.99, -0.12, 0.21], [-0.12, -0.99, 0.21], [0.23, 0.23, -1.17]]}]}, "ground_state": {"method": "r²SCAN", "program": "dft", "energy_above_hull_meV_per_atom": 0, "magnetic_order": "none"}, "run_times": {"this_property": ["HSE06 single point (22 atoms, 8 k-points): 13 s on 16 vCPUs (AMD EPYC).", "HSE06 DFPT permittivity and Born charges with their ground state (22 atoms, 8 k-points, further k-points of its own for the field's response): 61 s on 16 vCPUs (AMD EPYC).", "Together these used 20 vCPU-minutes."]}}